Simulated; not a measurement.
{"formula": "BaAg2MnV2O8", "space_group": "P-3", "property": "Bader charges", "method": {"name": "r²SCAN+U (U = 1.7 eV on Mn and 1 eV on V), with Bader's analysis of the density", "program": "our DFT code", "known_error": "In our tests on over 100 crystals, our DFT code's and VASP's mean charges of an element differed by 0.01 e in the median, and by about 0.3 e at most, in perchlorates, where our DFT code's match a calculation with all the electrons."}, "notes": ["Sites are numbered by element in the order of the structure's list, and are given only where an element's atoms differ by 0.05 e or more.", "A Bader charge is not an oxidation state: in a salt it's usually smaller, and in an alloy it also counts how the atoms share the space.", "Our own script averages the atoms' charges, and gives any maximum of the density on a bond between two like atoms of a non-metal or metalloid to those atoms.", "The remaining notes are on the crystal's structure and ground state.", "In our tests on oxides, the gap in r²SCAN with a U missed measured ones by 0.5 eV on average, and was about as often too wide as too narrow.", "r²SCAN+U can choose the wrong magnetic order, or give one to a crystal that really has none."], "caution": "The crystal's structure or ground state is in some doubt; see the notes after the results.", "values": {"mean_charges_e": {"Ag": 0.68, "Ba": 1.66, "Mn": 1.64, "V": 2.23, "O": -1.14}, "charges_of_unlike_sites_e": {"O1": -1.07, "O2": -1.16}, "mean_basin_volumes_Å3": {"Ag": 18.2, "Ba": 24.1, "Mn": 9.3, "V": 7.3, "O": 13.8}}, "structure": {"cell": {"a": 5.556, "c": 7.291}, "sites": [["Ag", "2d", "1/3", "2/3", 0.318], ["Ba", "1a", 0, 0, 0], ["Mn", "1b", 0, 0, 0.5], ["V", "2d", "1/3", "2/3", 0.7547], ["O", "2d", "1/3", "2/3", 0.9846], ["O", "6g", 0.0865, 0.3365, 0.6822]], "relaxed_in": "r²SCAN+U (U = 1.7 eV on Mn and 1 eV on V)", "starting_structure": "a measured one from the Crystallography Open Database"}, "ground_state": {"method": "r²SCAN+U", "program": "our DFT code", "energy_above_hull_meV_per_atom": 8, "magnetic_order": "ferromagnetic", "kind_of_order_is_decided_in_this_method": false}, "notes_on_the_results": {"notes": ["The remaining notes are on the crystal's structure and ground state.", "The magnetic order is undecided, since the lowest states are too close to rank with confidence.", "The gap depends on the order: in r²SCAN+U and on the same k-points, another state, with opposed spins and no net moment, has a gap that is 0.06 eV wider."]}, "run_times": {"this_property": ["Our DFT code, r²SCAN+U single point with Bader charges (14 atoms, 192 k-points, spin-polarised): 25 s on 16 vCPUs (AMD EPYC)."]}}